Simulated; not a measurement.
{"formula": "CaCd2", "space_group": "P6_3/mmc", "property": "optical response and colour of a metal", "method": {"name": "r²SCAN", "program": "dft", "known_error": "In our tests on 21 metals, its reflectance near 633 nm missed the measured one by 4 percentage points in the median, but by 19 to 28 in copper, TiN and AuAl₂, and in an earlier test by 38 in VN."}, "notes": ["The spectrum is that of independent particles, without local fields or spin–orbit coupling. The free electrons' damping isn't calculated, but taken as 0.1 eV. The transitions between bands are smeared by 0.1 eV, and their lifetimes, which would smooth peaks and dips, are left out.", "A reflectance is a flat surface's at normal incidence, and the colour is that of its mirror reflection in daylight. They and ε are means over polarisations. The film is free-standing and has that mean ε, and the sunlight is AM1.5G. The sphere is far smaller than the wavelength, and a value for a range is a mean over photon energy. The dip is the lowest clear local minimum from 390 to 750 nm, and its place is only rough.", "The lowest plasmon is taken as the first energy at which ε₁ rises through zero with an ε₂ under 2, or under 5 if that zero is sharp. The strongest peak of energy loss can lie far higher. Over 8 eV ε₁ often grazes zero, so the plasmon can be many eV wide, and another zero could have counted. Its energy hasn't been tested against measurement."], "values": {"unscreened_plasma_energy_of_free_electrons_eV": 4.31, "least_unscreened_plasma_energy_over_polarisations_eV": 4.2, "polarisation_of_plasmon_and_onset": "none, as they are those of the mean ε", "lowest_plasmon_eV": 8.88, "interband_onset_eV": null, "reflectance_percent": {"450 nm": 68, "550 nm": 74, "633 nm": 68, "650 nm": 69}, "permittivity_at_633_nm": {"ε1": -12, "ε2": 15}, "dip_in_reflectance": {"wavelength_nm": 630, "reflectance_percent": 68}, "interband_ε2": {"0.5 eV": 70, "0.75 eV": 43, "1 eV": 45, "1.25 eV": 36, "1.5 eV": 23, "2 eV": 15, "3 eV": 4.9, "5 eV": 4.2}, "plasmonic_quality_−ε1/ε2_at_633_nm": 0.79, "colour_CIELAB": {"L*": 88, "a*": -5, "b*": 4, "C*": 7}, "sunlight_absorbed_by_an_opaque_piece_percent": 28, "daylight_through_a_10_nm_film_percent": 30, "width_of_hyperbolic_range_eV": 0.0, "absorption_of_a_small_sphere_in_water_um2_per_um3": {"400 to 700 nm": 29, "700 to 1350 nm": 3.7}, "mean_interband_ε2_from_800_to_2500_nm": 40}, "structure": {"cell": {"a": 5.991, "c": 9.611}, "sites": [["Ca", "4f", "1/3", "2/3", 0.0601], ["Cd", "2a", 0, 0, 0], ["Cd", "6h", 0.83, 0.66, 0.25]], "relaxed_in": "r²SCAN", "starting_structure": "a calculated one from the Materials Project"}, "ground_state": {"method": "r²SCAN", "program": "dft", "energy_above_hull_meV_per_atom": 0, "magnetic_order": "none"}, "notes_on_the_results": {"notes": ["The free electrons' plasma energy is 4.31 eV (4.4 across c and 4.2 along c). With the transitions between bands, the lowest plasmon lies at 8.88 eV, where the mean ε₁ rises through zero and ε₂, with the free electrons' part, is 0.71.", "Up to 8 eV, the mean ε₂ of the transitions between bands has a local peak of 6.4 at 4.2 eV. It is already over 1 at 0.3 eV, the lowest energy that is looked at, so no onset is given. A clear window, in which it stays under 1 just above the plasmon, is looked for only where the plasmon lies under 5 eV.", "At 633 nm, depending on the polarisation, it reflects 71% across c and 64% along c, a contrast of 7 points.", "Between 0.5 and 5 eV, a small sphere of it in water absorbs with its most prominent peak at 2.92 eV, where its cross-section for each volume is 68 μm² per μm³ and ε is −3.6 + 4.3i for the polarisation that absorbs most. By 5 eV that cross-section has risen further, to 124. The sphere's plasmon needs ε₁ near −3.5 and a small ε₂."]}, "run_times": {"this_property": ["r²SCAN single point with independent-particle optics (12 atoms, 320 k-points, 207 bands, k·p interpolation between the k-points): 2.6 min on 4 vCPUs (AMD EPYC)."]}}